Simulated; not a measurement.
{"formula": "InCl", "space_group": "Cmcm", "property": "band gap under pressure", "method": {"name": "r²SCAN+rVV10, from cells of slightly less and more volume with the shape and atoms relaxed, at 0 K", "program": "dft", "known_error": "In our tests of r²SCAN on nine mostly stiff crystals without moments, the gap's dE/d ln V was on average 1.0 eV from the measured one and its dE/dP 7 meV per GPa, though a soft crystal's error per GPa can be many times that."}, "notes": ["Its molecules, chains or layers are only weakly bound to one another, so the modulus, and any slope per GPa, is rough.", "The remaining notes are on the crystal's structure and ground state.", "The gap of a halide in r²SCAN+rVV10 is typically 25 to 35% too narrow, by our tests."], "values": {"gap_slope_with_pressure_meV_per_GPa": -285, "gap_slope_with_log_volume_eV": 5.78, "least_direct_gap_slope_with_log_volume_eV": 5.04, "hydrostatic_bulk_modulus_GPa": 20.3}, "structure": {"cell": {"a": 4.187, "b": 12.122, "c": 4.434}, "sites": [["In", "4c", 0, 0.1075, 0.25], ["Cl", "4c", 0, 0.3395, 0.25]], "relaxed_in": "r²SCAN+rVV10", "starting_structure": "a calculated one from the Materials Project"}, "ground_state": {"method": "r²SCAN+rVV10", "program": "dft", "energy_above_hull_meV_per_atom": 7, "band_gap_eV": 1.11, "magnetic_order": "none"}, "notes_on_the_results": {"notes": ["With 2% less and more volume (steps of 0.02 in ln V), and the shape and atoms relaxed, the pressure changes by +0.43 and −0.39 GPa, which is a bulk modulus of 20.3 GPa. Each 1% of volume changes a by 0.55%, b by 0.38% and c by 0.07%.", "The r²SCAN+rVV10 gap changes by −117 meV when squeezed and by +115 meV when stretched, so dE/d ln V is 5.78 eV and dE/dP is −284.5 meV per GPa.", "The least direct gap changes by −101 meV when squeezed and by +101 meV when stretched, so its dE/d ln V is 5.04 eV and its dE/dP is −247.7 meV per GPa.", "The remaining notes are on the crystal's structure and ground state.", "The crystal's relaxation began in space group Cmc2_1 with 4 atoms in the primitive cell, and ended within 0.03 Å of the higher symmetry of space group Cmcm."]}, "run_times": {"this_property": ["r²SCAN+rVV10 relaxation in a fixed cell, 8 runs (4 atoms, 324 k-points): from 8 s (1 step) to 22 s (4 steps) on 4 vCPUs (AMD EPYC), summing to 1.8 min.", "r²SCAN+rVV10 single point with band energies, 3 runs (4 atoms, bands at 68 k-points): from 6 s (100 k-points) to 7 s (72 k-points) on 4 vCPUs (AMD EPYC), summing to 20 s.", "Together these used 8.7 vCPU-minutes."]}}